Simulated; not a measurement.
{"formula": "AlN", "space_group": "F-43m", "property": "the electronic and static permittivities, Born charges and optical vibrations at Γ", "method": {"name": "the dielectric response, starting from the crystal as relaxed in PBEsol", "program": "our DFT code", "run_in": "PBEsol", "as_run": ["Our DFT code calculated the response to a field and the vibrations at Γ by perturbation theory in PBEsol, for the relaxed crystal."], "by_quantity": ["birefringence: PBEsol, of the electrons alone, at long wavelengths; in size", "refractive index: PBEsol, of the electrons alone, at long wavelengths"], "in_general": "Perturbation theory gives the electronic permittivity and, except in most magnets, the Born charges. Where it can't take the ground state's functional, another stands in. Harmonic vibrations give the ions' part. Against measurements, r²SCAN's electronic permittivity was typically 5% off (HSE06's 2%), at worst 31% high or 66% low, and the top frequency 3%. Across 120 crystals, r²SCAN's static permittivity was typically 4% off below 20, and 21% above. Our DFT code gives the electrons' response and force constants. A repeat uses VASP. Our own scripts take slopes where runs give only forces or Berry phases, impose symmetry and sum rules, find the modes, and apply Gonze and Lee's formulas."}, "notes": ["Our DFT code calculated the response to a field and the vibrations at Γ by perturbation theory in PBEsol, for the relaxed crystal."], "values": {"electronic_permittivity": 4.65, "static_permittivity": 8.6, "refractive_index": 2.156, "birefringence": 0, "lowest_optical_vibration_at_Γ_in_cm⁻¹": 649, "highest_vibration_at_Γ_without_the_longitudinal_shift_in_cm⁻¹": 649, "highest_vibration_at_Γ_with_the_longitudinal_shift_in_cm⁻¹": 881}, "structure": {"cell": {"a": 4.378}, "sites": [["Al", "4a", 0, 0, 0], ["N", "4c", 0.25, 0.25, 0.25]], "relaxed_in": "PBEsol", "starting_structure": "a calculated one from the Materials Cloud three-dimensional crystals database, as copied in the data set Massive Atomic Diversity"}, "notes_on_the_results": {"notes": ["Electronic permittivity ε∞, with the ions held: 4.65. Well below the gap and above the vibrations, the mean gives a refractive index of 2.156.", "Born charges in e, as means over directions: Al +2.55, N −2.55.", "Static permittivity, with the ions free and the cell held: 8.57. The ions' part comes from the vibration at 649 cm⁻¹, whose kinetic energy is 66% N and 34% Al.", "Optical vibrations at Γ, without the longitudinal shift, in cm⁻¹: 649* (×3). Those marked * are infrared-active. With the field that a long polar wave brings, the highest frequency in any direction is 881 cm⁻¹."]}, "run_times": {"this_calculation": ["Our DFT code, PBEsol DFPT Γ-point phonons, permittivity and Born charges with their ground state (2 atoms, 432 k-points, 576-point k-mesh for the field's response in a reduced basis): 14 s on 4 vCPUs (Intel Xeon)."]}}